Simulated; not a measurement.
{"formula": "MgV2Ru3", "space_group": "P4/mmm", "property": "electric field gradients and quadrupole couplings", "method": {"name": "r²SCAN", "program": "dft", "known_error": "In our tests on 74 crystals, 83 quadrupole couplings of various elements lay typically 10% from the measured ones, and within 25% four times in five, though small ones can be far off."}, "notes": ["The gradients are for atoms at rest. Vzz is the tensor's principal value of largest size. A coupling is the size of eQVzz/h, for the isotope's tabulated quadrupole moment Q (Stone, IAEA, INDC(NDS)-0833, 2021). A site's number counts its element's sites in the structure's order."], "caution": "Some of these results are doubtful; see the notes after them.", "structure": {"cell": {"a": 2.998, "c": 9.282}, "sites": [["Mg", "1a", 0, 0, 0], ["V", "2g", 0, 0, 0.3314], ["Ru", "1d", 0.5, 0.5, 0.5], ["Ru", "2h", 0.5, 0.5, 0.1903]], "relaxed_in": "r²SCAN", "starting_structure": "a calculated one from the Open Quantum Materials Database"}, "values": {"sites": {"Mg": {"Vzz_1e21_V_per_m2": 0.11, "asymmetry": 0.0, "isotope": "25Mg", "quadrupole_coupling_size_MHz": 0.528, "highest_NQR_line_MHz": 0.158}, "V": {"Vzz_1e21_V_per_m2": 1.59, "asymmetry": 0.0, "Vzz_axis": "along c", "isotope": "51V", "quadrupole_coupling_size_MHz": 2.0, "highest_NQR_line_MHz": 0.428}, "Ru1": {"Vzz_1e21_V_per_m2": -3.16, "asymmetry": 0.0, "isotope": "101Ru", "quadrupole_coupling_size_MHz": 35.1, "highest_NQR_line_MHz": 10.5}, "Ru2": {"Vzz_1e21_V_per_m2": 0.65, "asymmetry": 0.0, "isotope": "101Ru", "quadrupole_coupling_size_MHz": 7.23, "highest_NQR_line_MHz": 2.17}}}, "ground_state": {"method": "r²SCAN", "program": "dft", "energy_above_hull_meV_per_atom": 0, "magnetic_order": "none"}, "notes_on_the_results": {"notes": ["By Löwdin's projections, V's d orbitals hold 3.80 electrons, and dxy + dx²−y² − (dxz + dyz)/2 − dz² is +0.09, with z along the axis of Vzz. These counts move charge from anions to cations, so they compare only between sites with like neighbours, and to about 0.03 electron. A positive imbalance makes Vzz more positive, but uneven p orbitals, which aren't counted, often outweigh it.", "At Mg, Ru1 and Ru2, a coarser mesh of k-points may change the gradient by up to a quarter, or by 0.04 × 10²¹ V/m² where it is small."]}, "run_times": {"this_property": ["r²SCAN single point with electric field gradients (6 atoms, 4,704 k-points): 10 s on 16 vCPUs (AMD EPYC).", "r²SCAN single point with electric field gradients (6 atoms, 2,250 k-points): 21 s on 4 vCPUs (AMD EPYC).", "r²SCAN single point (6 atoms, 1,024 k-points): 16 s on 4 vCPUs (AMD EPYC).", "Together these used 5.1 vCPU-minutes."]}}